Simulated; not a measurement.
{"formula": "Mg2TeSe", "space_group": "Cm", "property": "surface energy and band edges", "of": {"face": "(3 0 -1)", "terminations": ["Mg, with Mg2Te2Se2 at 0.14 Å beneath it as cut", "Mg, with Mg2Te2Se2 at 0.13 Å beneath it as cut"]}, "method": {"name": "r²SCAN+rVV10 on a slab, with HSE06 for the band edges that are marked so", "program": "dft", "known_error": "In our tests on ten faces, ionisation energies were on average 0.4 eV off in HSE06 and 0.8 in r²SCAN, and up to 1.1 and 1.7 too low (MgO), and seven faces' affinities 0.3 and 0.4 eV off on average, and up to 0.9 and 1.2; the surface energy is untested."}, "notes": ["The cut breaks 3.7 Mg–Se (2.57 to 2.59 Å) and 3.7 Mg–Te (2.77 to 2.78 Å) bonds per nm², for the two new faces together.", "The slab's two sides differ, so its energy and stress are their means, and any pair of numbers is in the order of the terminations.", "The slab is bare and stoichiometric. A learned potential (PET-OMat) chose its cut and starting positions, from which r²SCAN+rVV10 relaxed it, with its middle held. A reconstruction may have been missed.", "The remaining notes are on the crystal's structure and ground state.", "The gap in r²SCAN+rVV10 is typically 20 to 30% too narrow, by our tests.", "With spin–orbit coupling a gap in r²SCAN+rVV10 is usually too narrow, so it needn't be nearer the real one than the gap without."], "structure": {"cell": {"a": 14.476, "b": 4.377, "c": 7.567, "beta": 100.3}, "sites": [["Mg", "2a", 0, 0, 0], ["Mg", "2a", 0.2345, 0, 0.7426], ["Mg", "2a", 0.4795, 0, 0.4596], ["Mg", "2a", 0.7451, 0, 0.2121], ["Te", "2a", 0.4294, 0, 0.7971], ["Te", "2a", 0.6741, 0, 0.5307], ["Se", "2a", 0.1814, 0, 0.0488], ["Se", "2a", 0.9257, 0, 0.2862]], "relaxed_in": "r²SCAN+rVV10", "starting_structure": "a calculated one from the Alexandria database", "slab": {"atoms": 64, "thickness_A": 17.5, "surface_cell": {"a": 4.38, "b": 24.64, "gamma": 90.0}}}, "values": {"mean_surface_energy_J_per_m2": 0.54, "ionisation_energy_eV": [6.03, 6.01], "electron_affinity_eV": [3.3, 3.28], "ionisation_energy_hse06_eV": [6.28, 6.26], "electron_affinity_hse06_eV": [3.26, 3.24], "mean_tensile_surface_stress_averaged_over_directions_N_per_m": 0.2, "outer_atoms_move_out_from_slab_middle_A": [{"Mg": -0.48}, {"Mg": -0.48}]}, "ground_state": {"method": "r²SCAN+rVV10", "program": "dft", "energy_above_hull_meV_per_atom": 26, "magnetic_order": "none"}, "notes_on_the_results": {"notes": ["The values leave out spin–orbit coupling, which takes the crystal's gap from 2.73 to 2.63 eV, and can move both band edges."]}, "run_times": {"this_property": ["The learned potential PET-OMat, first guess at the structure, which DFT may not use (8 atoms): 7 s on 4 vCPUs (AMD EPYC).", "The learned potential PET-OMat, screening and relaxations of candidate slabs, 5 runs (at most 128 atoms): from 48 s (1 face) to 4.4 min (15 faces) on 16 vCPUs, summing to 8.2 min.", "r²SCAN+rVV10 relaxation in a fixed cell, 6 runs (cell with vacuum): from 32 s (40 atoms, 4 k-points, 5 steps) to 86 s (64 atoms, 6 k-points, 4 steps) on 16 vCPUs (AMD EPYC), summing to 5.5 min.", "r²SCAN+rVV10 single point, 21 runs: from 14 s (16 atoms, 36 k-points) to 3.0 min (48 atoms, 56 k-points, cell with vacuum) on 16 vCPUs (AMD EPYC), summing to 20 min.", "r²SCAN+rVV10 single point, 5 runs: from 13 s (8 atoms, 55 k-points) to 29 s (40 atoms, 2 k-points, cell with vacuum) on 4 vCPUs (AMD EPYC), summing to 90 s.", "r²SCAN+rVV10 single point with band energies, 3 runs (64 atoms, cell with vacuum): from 83 s to 2.2 min (both of those: 6 k-points, bands at 17 k-points) on 16 vCPUs (AMD EPYC), summing to 5.4 min.", "r²SCAN+rVV10 single point with band energies, 2 runs (8 atoms, bands at 1 k-point): 12 s (36 k-points) and 13 s (48 k-points) on 4 vCPUs (AMD EPYC).", "HSE06 single point with band energies (8 atoms, 48 k-points, bands at 1 k-point): 27 s on 16 vCPUs (Intel Xeon).", "HSE06 single point, 3 runs (40 atoms, cell with vacuum): from 50 s (2 k-points) to 97 s (3 k-points) on 16 vCPUs (AMD EPYC), summing to 3.6 min.", "Together these used 12 vCPU-hours.", "These runs were for 7 cuts of its faces together."]}}